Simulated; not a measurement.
{"formula": "Rb2FeF5", "space_group": "Pnma", "property": "refractive index and optical absorption", "method": {"name": "r²SCAN+U by independent particles, moved to HSE06's gap, without excitons, local fields, phonons or spin–orbit coupling", "program": "dft", "known_error": "We have no test on magnets, and in our tests on 54 other crystals with direct gaps over 1.2 eV, it missed the refractive index measured below the gap by 3% on average."}, "notes": ["In a magnet one shift for all transitions is crude, and those within an ion's own shell, which colour many such crystals, are missing.", "The onsets share the error of HSE06's gap. In our tests on 44 magnetic insulators of 3d metals, HSE06 missed the measured gap, mostly an edge of absorption, by 0.7 eV on average, and was usually too wide.", "Coordinates of k are in the reciprocal axes of the conventional cell.", "The remaining notes are on the crystal's structure and ground state.", "In our tests on five chlorides and bromides, the gap in r²SCAN with a U was up to 1.5 eV too narrow. We have tested no fluoride, whose gap may be several eV too narrow.", "r²SCAN+U can choose the wrong magnetic order, or give one to a crystal that really has none."], "structure": {"cell": {"a": 7.529, "b": 5.816, "c": 12}, "sites": [["Rb", "4c", 0.0146, 0.25, 0.2231], ["Rb", "4c", 0.3452, 0.25, 0.9156], ["Fe", "4c", 0.336, 0.25, 0.564], ["F", "4a", 0, 0, 0], ["F", "4c", 0.2179, 0.25, 0.4207], ["F", "4c", 0.486, 0.25, 0.691], ["F", "8d", 0.1886, 0.0106, 0.6183]], "relaxed_in": "r²SCAN+U (U = 2.5 eV on Fe)", "starting_structure": "a measured one from the Crystallography Open Database"}, "values": {"refractive_index_at_long_wavelengths": 1.5, "electronic_permittivity": 2.25, "refractive_index_at_589_nm": 1.51, "refractive_index_at_589_nm_by_polarisation": {"along a": 1.51, "along b": 1.52, "along c": 1.51}, "birefringence_at_long_wavelengths": 0.004, "birefringence_at_589_nm": 0.005, "abbe_number": 55, "onset_of_direct_absorption_at_1_per_μm_eV": 5.24, "onset_above_band_gap_eV": 0.03, "onset_of_direct_absorption_at_10_per_μm_eV": 6.09, "direct_absorption_at_589_nm_per_μm": 0, "efficiency_of_an_ideal_solar_cell_0.5_μm_thick_by_direct_absorption_percent": 0.0}, "ground_state": {"method": "r²SCAN+U", "program": "dft", "energy_above_hull_meV_per_atom": 0, "magnetic_order": "antiferromagnetic"}, "notes_on_the_results": {"notes": ["Every transition is moved up by 1.33 eV, which makes the least direct gap 5.24 eV, as in HSE06. The band gap in HSE06 is 5.21 eV, and without phonons nothing is absorbed between the two.", "The transition across r²SCAN+U's least direct gap, at the zone-boundary point k = (0.5, 0, 0), is forbidden or nearly so: its Kane energy 2|p|²/m is under 0.01 eV. No transition at that point up to 3.0 eV higher has a mean Kane energy of 1 eV.", "The polarisations' onsets lie close together: their spread, from where one reaches 1 per μm to where all do, is 0.01 eV.", "Up to 12 eV, the mean ε₂, smoothed, has peaks of 2.1 at 6.6 eV, 0.80 at 7.6 eV and 1.7 at 8.8 eV."]}, "run_times": {"this_property": ["HSE06 single point with band energies (32 atoms, 18 k-points, bands at 7 k-points, spin-polarised): 4.6 min on 16 vCPUs (AMD EPYC).", "r²SCAN+U single point with independent-particle optics, 2 runs (32 atoms, 105 k-points, spin-polarised): 2.4 min (1 k-point for the optics, 79 empty bands) and 26 min (127 empty bands) on 16 vCPUs (AMD EPYC).", "Together these used 8.8 vCPU-hours."]}}